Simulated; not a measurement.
{"series": "Core levels after adsorption of the compounds MCl5 on bare Ir(111)", "what_changes": "the central atom M", "about": "These values are gathered from the members' own records, and the series may have further members that aren't given here. A pair of members is compared in the methods that have both. The methods disagree on it if two put it in opposite orders, each by more than any stated margin, and it's otherwise too close to tell if one is within that margin. Signs are counted likewise. A percentage is null where the mean size is within the margin. Agreement between methods doesn't show that they're right.", "quantities": [{"quantity": "shift of the named atom's line from the free molecule's, in eV", "methods_and_checks": ["Plane-wave PAW DFT in VASP 6.6.1, as the difference of total energies with and without a core hole, corrected on a surface for the hole's periodic images. Each functional takes the same structure, which r²SCAN+rVV10 in our DFT code relaxed, mostly from a learned potential's proposal. Each element's binding energies are tied to one measured line, so the functionals' agreement on their size shows little, and it's their changes between members that test them. The runs have a frozen core, and on our test molecules r²SCAN's 2p shifts of Al, Si, P and S were on average 6 to 7% larger than all-electron PySCF's, by up to 0.6 eV, and some metals' were off by as large a share or more. A small shift whose initial- and final-state parts nearly cancel can be off by a larger one. A member with unlike atoms of an element gives the sort that its note names. Unless the quantity names an element, that atom can be of another element from one member to the next, as the one that binds comes first. Outside metals each face has its own zero, its vacuum level, so a change of binding energy between faces includes that of their potentials, and spectra wouldn't show it as it stands. Members can differ in their site and coverage, and their own records have the known errors."], "members": [{"member": "NbCl5", "note": "3d5/2 of Nb in NbCl5, bonded to 5 Cl, and to 3 Ir of the surface; counted from free NbCl5's Nb bonded to 5 Cl; its sort is unchecked against measurements", "r²SCAN": -4.32, "RPBE": -4.23, "PBEsol": -3.94}, {"member": "TaCl5", "note": "4f7/2 of Ta in TaCl5, bonded to 5 Cl, and to 3 Ir of the surface; counted from free TaCl5's Ta bonded to 5 Cl; its sort is unchecked against measurements", "r²SCAN": -3.83, "RPBE": -3.75, "PBEsol": -3.48}], "agreement": {"margin": 0.1, "all methods": {"on_each_member's_sign": {"agree": 2, "disagree": 0}, "on_each_pair's_order": {"agree": 1, "disagree": 0}}, "RPBE against r²SCAN": {"on_each_member's_sign": {"agree": 2, "disagree": 0}, "on_each_pair's_order": {"agree": 1, "disagree": 0}, "mean_difference": 0.085, "mean_absolute_difference_as_percent_of_the_mean_size": 2.1, "mean_absolute_difference_in_changes_between_members_as_percent_of_their_mean_size": 2.0}, "PBEsol against r²SCAN": {"on_each_member's_sign": {"agree": 2, "disagree": 0}, "on_each_pair's_order": {"agree": 1, "disagree": 0}, "mean_difference": 0.365, "mean_absolute_difference_as_percent_of_the_mean_size": 9.0, "mean_absolute_difference_in_changes_between_members_as_percent_of_their_mean_size": 6.1}}}, {"quantity": "Cl 2p3/2 binding energy from the Fermi level, in eV", "methods_and_checks": ["Plane-wave PAW DFT in VASP 6.6.1, as the difference of total energies with and without a core hole, corrected on a surface for the hole's periodic images. Each functional takes the same structure, which r²SCAN+rVV10 in our DFT code relaxed, mostly from a learned potential's proposal. Each element's binding energies are tied to one measured line, so the functionals' agreement on their size shows little, and it's their changes between members that test them. The runs have a frozen core, and on our test molecules r²SCAN's 2p shifts of Al, Si, P and S were on average 6 to 7% larger than all-electron PySCF's, by up to 0.6 eV, and some metals' were off by as large a share or more. A small shift whose initial- and final-state parts nearly cancel can be off by a larger one. A member with unlike atoms of an element gives the sort that its note names. Unless the quantity names an element, that atom can be of another element from one member to the next, as the one that binds comes first. Outside metals each face has its own zero, its vacuum level, so a change of binding energy between faces includes that of their potentials, and spectra wouldn't show it as it stands. Members can differ in their site and coverage, and their own records have the known errors."], "members": [{"member": "NbCl5", "note": "2p3/2 of Cl in NbCl5, bonded to Nb, and to Ir of the surface; its sort is unchecked against measurements", "r²SCAN": 198.1, "RPBE": 198.19, "PBEsol": 198.24}, {"member": "MoCl5", "note": "2p3/2 of Cl in MoCl5, bonded to Mo, and to Ir of the surface; the mean of 2 at 197.94 and 2 at 198.34 in r²SCAN; its sort is unchecked against measurements", "r²SCAN": 198.14, "RPBE": 198.24, "PBEsol": 198.3}, {"member": "TaCl5", "note": "2p3/2 of Cl in TaCl5, bonded to Ta, and to Ir of the surface; its sort is unchecked against measurements", "r²SCAN": 198.22, "RPBE": 198.31, "PBEsol": 198.35}, {"member": "WCl5", "note": "2p3/2 of Cl in WCl5, bonded to W, and to Ir of the surface; the mean of 2 at 198.08 and 2 at 198.47 in r²SCAN; its sort is unchecked against measurements", "r²SCAN": 198.28, "RPBE": 198.42, "PBEsol": 198.48}], "agreement": {"margin": 0.1, "all methods": {"on_each_member's_sign": {"agree": 4, "disagree": 0}, "on_each_pair's_order": {"agree": 3, "disagree": 0, "too_close_to_tell": 3}}, "RPBE against r²SCAN": {"on_each_member's_sign": {"agree": 4, "disagree": 0}, "on_each_pair's_order": {"agree": 3, "disagree": 0, "too_close_to_tell": 3}, "mean_difference": 0.105, "mean_absolute_difference_as_percent_of_the_mean_size": 0.1, "mean_absolute_difference_in_changes_between_members_as_percent_of_their_mean_size": 25.8}, "PBEsol against r²SCAN": {"on_each_member's_sign": {"agree": 4, "disagree": 0}, "on_each_pair's_order": {"agree": 3, "disagree": 0, "too_close_to_tell": 3}, "mean_difference": 0.158, "mean_absolute_difference_as_percent_of_the_mean_size": 0.1, "mean_absolute_difference_in_changes_between_members_as_percent_of_their_mean_size": 37.1}}}, {"quantity": "shift from the substrate's own line, of a surface atom that the species has changed, in eV", "methods_and_checks": ["Plane-wave PAW DFT in VASP 6.6.1, as the difference of total energies with and without a core hole, corrected on a surface for the hole's periodic images. Each functional takes the same structure, which r²SCAN+rVV10 in our DFT code relaxed, mostly from a learned potential's proposal. Each element's binding energies are tied to one measured line, so the functionals' agreement on their size shows little, and it's their changes between members that test them. The runs have a frozen core, and on our test molecules r²SCAN's 2p shifts of Al, Si, P and S were on average 6 to 7% larger than all-electron PySCF's, by up to 0.6 eV, and some metals' were off by as large a share or more. A small shift whose initial- and final-state parts nearly cancel can be off by a larger one. A member with unlike atoms of an element gives the sort that its note names. Unless the quantity names an element, that atom can be of another element from one member to the next, as the one that binds comes first. Outside metals each face has its own zero, its vacuum level, so a change of binding energy between faces includes that of their potentials, and spectra wouldn't show it as it stands. Members can differ in their site and coverage, and their own records have the known errors."], "members": [{"member": "NbCl5", "note": "4f7/2 of surface Ir bonded to 9 Ir, and to Cl of the species; its sort is unchecked against measurements", "r²SCAN": -0.18, "RPBE": -0.18, "PBEsol": -0.17}, {"member": "MoCl5", "note": "4f7/2 of surface Ir bonded to 9 Ir, and to Cl and Mo of the species; its sort is unchecked against measurements", "r²SCAN": -0.2, "RPBE": -0.19, "PBEsol": -0.18}, {"member": "TaCl5", "note": "4f7/2 of surface Ir bonded to 9 Ir, and to Cl of the species; its sort is unchecked against measurements", "r²SCAN": -0.2, "RPBE": -0.2, "PBEsol": -0.19}, {"member": "WCl5", "note": "4f7/2 of surface Ir bonded to 9 Ir, and to Cl and W of the species; its sort is unchecked against measurements", "r²SCAN": -0.2, "RPBE": -0.19, "PBEsol": -0.17}], "agreement": {"margin": 0.1, "all methods": {"on_each_member's_sign": {"agree": 4, "disagree": 0}, "on_each_pair's_order": {"agree": 0, "disagree": 0, "too_close_to_tell": 6}}, "RPBE against r²SCAN": {"on_each_member's_sign": {"agree": 4, "disagree": 0}, "on_each_pair's_order": {"agree": 0, "disagree": 0, "too_close_to_tell": 6}, "mean_difference": 0.005, "mean_absolute_difference_as_percent_of_the_mean_size": 2.6, "mean_absolute_difference_in_changes_between_members_as_percent_of_their_mean_size": null}, "PBEsol against r²SCAN": {"on_each_member's_sign": {"agree": 4, "disagree": 0}, "on_each_pair's_order": {"agree": 0, "disagree": 0, "too_close_to_tell": 6}, "mean_difference": 0.0175, "mean_absolute_difference_as_percent_of_the_mean_size": 9.0, "mean_absolute_difference_in_changes_between_members_as_percent_of_their_mean_size": null}}}]}